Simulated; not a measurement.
{"formula": "Co2VGa", "space_group": "Fm-3m", "property": "phonon spectrum", "method": {"name": "harmonic phonons by finite displacements in r²SCAN", "program": "The DFT code for the forces and phonopy 4.13 for the interpolation, with our own scripts for the force constants and sums", "known_error": "In our tests on crystals that r²SCAN makes magnetic metals, the highest optical frequency at Γ, without any longitudinal shift, was typically 4% from the measured one and at worst 19% (12 crystals), but it gave a stable ferromagnet (hcp Co) a large imaginary mode in two programs."}, "notes": ["The force constants are from frozen waves at 6 distinct wavevectors, on a superlattice that is at least 11 Å across.", "The electrons are smeared by 0.15 eV, which weakens any anomaly that comes from the Fermi surface.", "The sums over the modes are given whether or not the crystal survives to each temperature, and leave out anharmonicity, thermal expansion, the electrons' part and the spins' part.", "The k-points can move a metal's low modes far: in our tests a denser mesh raised one by half in one metal, and made a large imaginary one real in another.", "The spectrum is that of this magnetic state, and weak moments that the real metal lacks could hide an instability.", "An instability that the Fermi surface causes between the calculated wavevectors could be missed, as could a weak one to a uniform strain.", "The Debye temperature is that of a Debye spectrum with the same mean frequency, and can lie far from the usual one, which rests on the sound waves.", "The dispersion's lines are in the reciprocal axes of the conventional cell, and run from Γ up to the wave that doubles the primitive cell. A point with * is interpolated, which is least sure for the lowest branches, and can make a real mode imaginary.", "The remaining notes are on the crystal's structure and ground state.", "r²SCAN can give a metal moments that are too large, or that the real one lacks, and can choose the wrong order."], "structure": {"cell": {"a": 5.718}, "sites": [["Co", "8c", 0.25, 0.25, 0.25], ["V", "4a", 0, 0, 0], ["Ga", "4b", 0.5, 0.5, 0.5]], "relaxed_in": "r²SCAN", "starting_structure": "a measured one from the Crystallography Open Database"}, "values": {"has_imaginary_modes": false, "highest_frequency_cm-1": 302, "optical_frequencies_at_gamma_cm-1": [226, 226, 226, 242, 242, 242, 246, 246, 246], "frequencies_at_zone_boundary_cm-1": {"X": [136, 136, 181, 199, 199, 203, 219, 219, 247, 293, 293, 300], "L": [138, 138, 168, 168, 190, 211, 247, 247, 257, 268, 268, 285]}, "dispersion_cm-1": {"(ζ, 0, 0)": {"ζ = 0": [0, 0, 0, 226, 226, 226, 242, 242, 242, 246, 246, 246], "ζ = 1/4*": [60, 60, 84, 214, 214, 229, 234, 234, 237, 256, 263, 263], "ζ = 1/2": [113, 113, 153, 185, 185, 220, 226, 239, 239, 276, 276, 286], "ζ = 3/4*": [139, 139, 180, 180, 185, 210, 226, 232, 232, 288, 288, 302], "ζ = 1": [136, 136, 181, 199, 199, 203, 219, 219, 247, 293, 293, 300]}, "(ζ, ζ, 0)": {"ζ = 0": [0, 0, 0, 226, 226, 226, 242, 242, 242, 246, 246, 246], "ζ = 1/4*": [57, 83, 129, 199, 206, 229, 234, 236, 252, 255, 264, 266], "ζ = 1/2": [101, 137, 158, 195, 217, 221, 222, 229, 258, 268, 277, 280], "ζ = 3/4*": [129, 156, 163, 203, 204, 207, 209, 218, 262, 285, 288, 296], "ζ = 1": [136, 136, 181, 199, 199, 203, 219, 219, 247, 293, 293, 300]}, "(ζ, ζ, ζ)": {"ζ = 0": [0, 0, 0, 226, 226, 226, 242, 242, 242, 246, 246, 246], "ζ = 1/8*": [43, 43, 84, 215, 224, 224, 236, 236, 241, 254, 254, 261], "ζ = 1/4*": [82, 82, 153, 198, 207, 207, 241, 241, 256, 261, 261, 268], "ζ = 3/8*": [117, 117, 178, 185, 185, 216, 245, 245, 250, 266, 266, 281], "ζ = 1/2": [138, 138, 168, 168, 190, 211, 247, 247, 257, 268, 268, 285]}}, "density_of_states": {"bin_width_cm-1": 20, "percent_of_modes": [0, 0, 0, 1, 2, 3, 8, 5, 7, 9, 17, 14, 8, 14, 12, 1]}, "mean_frequency_cm-1": 214, "mean_frequency_by_element_cm-1": {"Co": 206, "V": 242, "Ga": 201}, "debye_temperature_of_the_mean_frequency_K": 410, "widest_gap_cm-1": 0, "zero_point_energy_meV_per_atom": 39.7, "vibrational_free_energy_meV_per_atom": {"50 K": 40, "100 K": 38, "200 K": 25, "298 K": 3, "600 K": -108, "1000 K": -315}, "vibrational_entropy_J_per_K_mol_atoms": {"50 K": 1.0, "100 K": 6.1, "200 K": 17.7, "298 K": 26.4, "600 K": 43.0, "1000 K": 55.5}, "isochoric_heat_capacity_J_per_K_mol_atoms": {"50 K": 3.2, "100 K": 12.2, "200 K": 20.4, "298 K": 22.7, "600 K": 24.4, "1000 K": 24.7}, "isochoric_specific_heat_at_298_K_J_per_g_K": 0.381, "mean_on_site_force_constant_N_per_m": {"Co": 157, "V": 182, "Ga": 182}, "rms_displacement_along_one_axis_at_298_K_Å": {"Co": 0.065, "V": 0.059, "Ga": 0.064}, "rms_displacement_along_one_axis_at_0_K_Å": {"Co": 0.039, "V": 0.038, "Ga": 0.037}}, "ground_state": {"method": "r²SCAN", "program": "dft", "energy_above_hull_meV_per_atom": 0, "magnetic_order": "ferromagnetic"}, "notes_on_the_results": {"notes": ["The zone's boundary is listed only where a wave doubles the cell. The softest mode there has 51% of its kinetic energy on Ga and 49% on Co, and moves the atoms mostly across the wavevector. Ga moves furthest.", "The spectrum has no gap wider than 6 cm⁻¹.", "The forces are those of its calculated ferromagnetic order at 0 K."]}, "run_times": {"this_property": ["r²SCAN single point (4 atoms, 3,456 k-points, spin-polarised): 15 s on 4 vCPUs (AMD EPYC).", "r²SCAN single point, 11 runs (spin-polarised): from 47 s (4 atoms, 3,456 k-points) to 4.5 min (16 atoms, 864 k-points) on 16 vCPUs (AMD EPYC), summing to 28 min.", "phonopy, phonon spectrum and thermal properties from given force constants (4 atoms): 2 s on 4 vCPUs (AMD EPYC).", "phonopy, phonon density of states from given force constants (4 atoms): 2 s on 4 vCPUs (AMD EPYC).", "phonopy, phonon dispersion from given force constants (4 atoms): 2 s on 4 vCPUs (AMD EPYC).", "Together these used 7.4 vCPU-hours."]}}